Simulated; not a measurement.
{"formula": "BaMgRu2O8", "space_group": "P-3", "property": "orbital make-up of the electronic states", "method": {"name": "r²SCAN, with Löwdin's projections of the states", "program": "our DFT code", "known_error": "In our tests on 61 crystals, our DFT code and VASP agreed within 0.05 eV on a centre and 1 point on a share nine times in ten, but another choice of orbitals often changes a share by 10 to 60% of itself, and typically moves a centre by 0.1 eV, or by 0.3 for an early metal's d and 0.7 for a metal's p."}, "notes": ["Our DFT code projects the states on free atoms' orbitals, made orthogonal by Löwdin's method, and our own script averages over energy, so counts and shares are approximate.", "A shell's centre is the mean energy of the middle 80% of its filled states, over all its element's atoms, and its marks are the means around their 10% and 90% points. Its count includes its share of the bonds, so a formally empty shell has one too.", "What a shell has below the lowest energy that is counted, as in the 2s bands of N, O and F, is left out, so its count can be short.", "Energies are from the valence-band top, and states are counted down to −12 eV, or −17 for Ba 5p. A shell may have gaps between its marks, so its centre is a mean and needn't be a level. Weight in a distant band can pull a mark far out, and the centre too.", "The shares of the highest filled and the lowest empty state are means over any states that are degenerate with them. Those within 0.3 eV can differ, since a flatter band nearby can outweigh that state.", "The rest of the states lies in shells that aren't named, such as most elements' outer s, or in no orbital, as between the atoms. Most metals' empty p shells aren't projected on, so their neighbours' counts and shares take in part of that weight.", "The empty d shell of Ba is projected on for the shares, and not for the counts.", "The d shell of Ba is wide enough to take in part of the neighbours' states, so its weight in the filled states can be too high.", "These states are calculated without spin–orbit coupling, which would split Ba 5p.", "The remaining notes are on the crystal's structure and ground state.", "r²SCAN can choose the wrong magnetic order, or give one to a crystal that really has none."], "caution": "The crystal's structure or ground state is in some doubt; see the notes after the results.", "values": {"filled_shells": {"Ba 5p": {"electrons_per_atom": 5.9, "centre_eV": -11.96, "lower_mark_eV": -12.0, "upper_mark_eV": -11.5}, "Ru 4d": {"electrons_per_atom": 5.4, "centre_eV": -5.64, "lower_mark_eV": -6.9, "upper_mark_eV": -0.8}, "O 2p": {"electrons_per_atom": 4.9, "centre_eV": -3.82, "lower_mark_eV": -6.5, "upper_mark_eV": -1.7}}, "shares_within_0.3_eV_of_the_valence_band_top_percent": {"O 2p": 57, "Ru 4d": 39, "Ba 5d": 1, "the rest": 3}, "shares_within_0.3_eV_of_the_conduction_band_bottom_percent": {"Ru 4d": 50, "O 2p": 45, "Ba 5d": 2, "the rest": 4}, "shares_of_the_highest_filled_state_percent": {"O 2p": 58, "Ru 4d": 38, "Ba 5d": 2, "the rest": 3}, "shares_of_the_lowest_empty_state_percent": {"Ru 4d": 51, "O 2p": 43, "Ba 5d": 1, "the rest": 5}}, "structure": {"cell": {"a": 5.39, "c": 7.398}, "sites": [["Ba", "1a", 0, 0, 0], ["Mg", "1b", 0, 0, 0.5], ["Ru", "2d", "1/3", "2/3", 0.2697], ["O", "2d", "1/3", "2/3", 0.0304], ["O", "6g", 0.0546, 0.3182, 0.3242]], "relaxed_in": "r²SCAN", "starting_structure": "a calculated one from the Alexandria database"}, "ground_state": {"method": "r²SCAN", "program": "our DFT code", "energy_above_hull_meV_per_atom": 95, "magnetic_order": "antiferromagnetic"}, "notes_on_the_results": {"notes": ["The highest energy at which Ba 5p holds most of the states is −11.88 eV, and the next band begins 4.50 eV above that.", "The remaining notes are on the crystal's structure and ground state.", "Without a U, the gap in r²SCAN of a compound with moments on an open d shell can be several times too narrow.", "The ground state leaves out spin–orbit coupling, which is strong on Ru, and can change or remove the moments, and with them the order and any gap."]}, "run_times": {"this_property": ["Our DFT code, r²SCAN single point with density of states, 2 runs (24 atoms, 108 k-points, 576-point k-mesh for the density of states, spin-polarised): 41 to 56 s each on 16 vCPUs (AMD EPYC).", "Of these, the runs added for the analysis of the shells (methods run: r²SCAN) used 11 vCPU-minutes.", "Of these, the runs added for the analysis of the band edges (methods run: r²SCAN) used 15 vCPU-minutes.", "A calculation may also rest on runs that weren't added for it."]}}